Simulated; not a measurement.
{"formula": "TaW", "space_group": "Pm-3m", "property": "phonon-limited electrical resistivity", "method": {"name": "Harmonic phonons and their coupling to the electrons by linear response in r²SCAN, without spin–orbit coupling, and then the Boltzmann equation, whose result our own script scales to the converged plasma energy", "program": "dft", "known_error": "In our tests it gave 0.35 to 1.6 times the measured resistivities of 37 compounds, and typically 0.85 times."}, "notes": ["Its metals are perfectly ordered here, and a real alloy of them may not be. The resistivity is the ordered model's. Scattering by disorder is left out, and can far outweigh the phonons', so the disordered alloy's may be many times higher.", "The mesh of phonons stands for a supercell 14 Å wide. The electrons' smearing of 0.4 eV, with which the phonons were calculated, can hide a weak charge-density wave. For the sums over the Fermi surface, the phonons and their coupling were interpolated onto a much denser mesh.", "The wire is a square one along an edge of the cubic cell, whose walls scatter every electron diffusely. Wires in other directions may differ: in our two tests on cubic metals, they gave up to 7% more in NiAl, and about twice as much in ReO₃.", "Spin–orbit coupling is left out, which may matter with Ta and W.", "In our tests on 20 superconductors, λ in r²SCAN was typically 1.5 times the value inferred from experiment."], "caution": "Some of these results are doubtful; see the notes after them.", "values": {"resistivity_300K_microohm_cm": 6.8, "resistivity_rise_300K_percent_per_K": 0.36, "resistivity_77K_microohm_cm": 1.0, "resistivity_of_8nm_wire_along_best_of_three_axes_300K_microohm_cm": 16, "current_weighted_mean_free_path_300K_nm": 11, "drude_lifetime_300K_fs": 11, "electronic_thermal_conductivity_by_wiedemann_franz_300K_W_per_m_K": 110, "plasma_energy_eV": 8.1, "root_mean_square_fermi_speed_1e6_m_per_s": 0.72, "states_of_both_spins_at_fermi_level_per_eV_per_atom": 0.81, "electron_phonon_coupling_lambda": 0.46, "transport_electron_phonon_coupling": 0.4, "phonon_energy_below_which_half_of_the_transport_coupling_lies_meV": 18, "phonon_energy_below_which_half_of_the_resistivity_at_77K_lies_meV": 18}, "structure": {"cell": {"a": 3.227}, "sites": [["Ta", "1a", 0, 0, 0], ["W", "1b", 0.5, 0.5, 0.5]], "relaxed_in": "r²SCAN", "starting_structure": "a calculated one from the Open Quantum Materials Database"}, "ground_state": {"method": "r²SCAN", "program": "dft", "energy_above_hull_meV_per_atom": 9, "magnetic_order": "none"}, "notes_on_the_results": {"notes": ["In μΩ cm, the resistivity is 1207 times the transport coupling, λ_tr, over the square of the plasma energy in eV, times 0.96 for how fully 300 K excites the phonons, and times 0.95 for the rest: the current favours the states that scatter least, and the bands change within kT of the Fermi level. The rise with temperature and the value at 77 K are by Ziman's formula, which at 77 K lay 10 to 80% above the full Boltzmann equation in our tests.", "The mean free path isn't scaled to the converged plasma energy, and its convergence with the mesh for the Fermi surface wasn't checked. With an eighth of the points on the mesh for the Fermi surface, the resistivity comes out within 1%, and the wire's differs by under 1%. The full mesh's density of states is within 3% of the converged one. The phonons' own mesh wasn't refined. At q = (0.5, 0, 0) and q = (0.5, 0.5, 0) in the reciprocal axes of the cell that is given, where a distortion would double the primitive cell, the phonons are merely interpolated, so an instability there could be missed.", "The remaining notes are on the crystal's structure and ground state.", "The crystal lies 9 meV per atom above another structure of this formula, one from OQMD in space group Imma."]}, "run_times": {"this_property": ["r²SCAN single point (2 atoms, 256 k-points): 3 s on 4 vCPUs (AMD EPYC 9R45).", "r²SCAN relaxation, 2 runs (2 atoms, 4 steps): 9 s (2,916 k-points) and 10 s (6,912 k-points) on 4 vCPUs (Intel Xeon).", "r²SCAN DFPT electron–phonon coupling with its ground state, Boltzmann resistivity and Eliashberg equations (2 atoms, 1,458 k-points, 54-point q-mesh, 35,152-point fine k- and q-mesh): 2.5 min on 16 vCPUs (AMD EPYC).", "Together these used 42 vCPU-minutes."]}}